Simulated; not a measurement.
{"formula": "Sc4Ni2C5", "space_group": "Pmm2", "property": "orbital make-up of the electronic states", "method": {"name": "r²SCAN, with Löwdin's projections of the states", "program": "our DFT code", "known_error": "In our tests on 61 crystals, our DFT code and VASP agreed within 0.05 eV on a centre and 1 point on a share nine times in ten, but another choice of orbitals often changes a share by 10 to 60% of itself, and typically moves a centre by 0.1 eV, or by 0.3 for an early metal's d and 0.7 for a metal's p."}, "notes": ["Our DFT code projects the states on free atoms' orbitals, made orthogonal by Löwdin's method, and our own script averages over energy, so counts and shares are approximate.", "A shell's centre is the mean energy of the middle 80% of its filled states, over all its element's atoms, and its marks are the means around their 10% and 90% points. Its count includes its share of the bonds, so a formally empty shell has one too.", "Energies are from the Fermi level, and states are counted down to −12 eV, or −17 for Sc 3d and C 2p. A shell may have gaps between its marks, so its centre is a mean and needn't be a level. Weight in a distant band can pull a mark far out, and the centre too.", "Densities of states are of both spins, and are converged to about 5%, except beside narrow peaks and in dips. Those at the Fermi level are averaged over about 0.1 eV, so beside a steep edge they take in its tail.", "The rest of the states lies in shells that aren't named, such as most elements' outer s, or in no orbital, as between the atoms. Most metals' empty p shells aren't projected on, so their neighbours' counts and shares take in part of that weight.", "The d shell of Sc is wide enough to take in part of the neighbours' states, so its weight in the filled states and at the Fermi level can be too high."], "structure": {"cell": {"a": 3.336, "b": 10.942, "c": 3.556}, "sites": [["Sc", "1a", 0, 0, 0], ["Sc", "1d", 0.5, 0.5, 0.2257], ["Sc", "2g", 0, 0.3021, 0.7245], ["Ni", "2h", 0.5, 0.1155, 0.5156], ["C", "1b", 0, 0.5, 0.7323], ["C", "2h", 0.5, 0.1694, 0.0147], ["C", "2h", 0.5, 0.2767, 0.2221]], "relaxed_in": "r²SCAN", "starting_structure": "a calculated one, made by putting other elements into a structure from the Materials Project or the Crystallography Open Database and relaxing it with the learned potential PET-OMat"}, "values": {"filled_shells": {"Sc 3d": {"electrons_per_atom": 1.8, "centre_eV": -2.95, "lower_mark_eV": -8.1, "upper_mark_eV": -0.8}, "Ni 3d": {"electrons_per_atom": 8.7, "centre_eV": -2.73, "lower_mark_eV": -4.9, "upper_mark_eV": -1.5}, "C 2p": {"electrons_per_atom": 3.4, "centre_eV": -4.51, "lower_mark_eV": -9.3, "upper_mark_eV": -1.4}}, "states_at_the_fermi_level_per_eV_per_atom": 0.21, "mean_states_per_eV_per_atom_in_ranges_from_the_fermi_level": {"−1.5 to 0 eV": 0.33, "−0.3 to 0 eV": 0.19, "0 to 0.3 eV": 0.24, "0 to 1.5 eV": 0.4}, "shares_at_the_fermi_level_percent": {"Sc 3d": 50, "C 2p": 27, "Ni 3d": 16, "the rest": 7}, "states_at_the_fermi_level_per_eV_per_atom_of_its_element": {"Sc 3d": 0.29, "Ni 3d": 0.19, "C 2p": 0.12}}, "ground_state": {"method": "r²SCAN", "program": "our DFT code", "energy_above_hull_meV_per_atom": 0, "magnetic_order": "none"}, "notes_on_the_results": {"notes": ["Within 1.5 eV of the Fermi level the density of states, per eV and atom and averaged over about 0.1 eV, is highest (1.03) at the lower end of that range. Within 1.5 eV of the Fermi level it is lowest (0.18) at −0.20 eV."]}, "run_times": {"this_property": ["Our DFT code, r²SCAN single point with density of states (11 atoms, 440 k-points, 2,160-point k-mesh for the density of states): 47 s on 16 vCPUs (AMD EPYC)."]}}